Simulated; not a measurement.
{"formula": "La2CuTe4", "space_group": "P2_1/m", "property": "Bader charges", "method": {"name": "r²SCAN+rVV10, with Bader's analysis of the density", "program": "our DFT code", "known_error": "In our tests on over 100 crystals, our DFT code's and VASP's mean charges of an element differed by 0.01 e in the median, and by about 0.3 e at most, in perchlorates, where our DFT code's match a calculation with all the electrons."}, "notes": ["Sites are numbered by element in the order of the structure's list, and are given only where an element's atoms differ by 0.05 e or more.", "A Bader charge is not an oxidation state: in a salt it's usually smaller, and in an alloy it also counts how the atoms share the space.", "Our own script averages the atoms' charges, and gives any maximum of the density on a bond between two like atoms of a non-metal or metalloid to those atoms.", "Electrons between the atoms, as in an electride, count as an atom's unless the density has a maximum there.", "The values leave out spin–orbit coupling."], "values": {"mean_charges_e": {"La": 1.72, "Cu": 0.15, "Te": -0.9}, "charges_of_unlike_sites_e": {"Te1": -1.0, "Te2": -1.0, "Te3": -0.79}, "mean_basin_volumes_Å3": {"La": 23.1, "Cu": 15.1, "Te": 37.4}}, "structure": {"cell": {"a": 7.642, "b": 6.448, "c": 8.95, "beta": 107.04}, "sites": [["La", "2e", 0.2337, 0.25, 0.4356], ["La", "2e", 0.2394, 0.25, 0.9323], ["Cu", "2e", 0.7649, 0.25, 0.3155], ["Te", "2e", 0.9188, 0.25, 0.6083], ["Te", "2e", 0.9223, 0.25, 0.1023], ["Te", "4f", 0.4911, 0.5052, 0.2471]], "relaxed_in": "r²SCAN+rVV10", "starting_structure": "a calculated one from the Alexandria database"}, "ground_state": {"method": "r²SCAN+rVV10", "program": "our DFT code", "energy_above_hull_meV_per_atom": 34, "magnetic_order": "none"}, "run_times": {"this_property": ["Our DFT code, r²SCAN+rVV10 single point with Bader charges (14 atoms, 200 k-points): 56 s on 16 vCPUs (Intel Xeon)."]}}